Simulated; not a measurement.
{"formula": "Mg12RuZn6", "space_group": "R-3", "property": "relaxed structure and formation energy", "method": {"name": "r²SCAN", "program": "dft", "known_error": "On alloys and other crystals with few anions or none in our tests, it missed measured formation enthalpies by 0.05 eV per atom and volumes by 1.5% on average. Its competing phases and elements may have used any of our builds. Put on one zero, their energies agreed within 0.13 meV per atom in nine of ten, but about one magnetic run in fifty ended in another state."}, "notes": ["A learned potential took the relaxation's first steps, and DFT finished it. No distortion of lower symmetry was looked for, except any that an order of spins or orbitals brings, so the crystal may be unstable against one.", "The hull is built from a list of measured and predicted phases of these elements, in the same method. Most of those were relaxed by a learned potential and then loosely by DFT, which in a few left the potential's cell as it was.", "In our tests the cohesive energies of 22 transition metals missed by 0.4 eV per atom on average, and a compound carries its elements' errors in proportion.", "The states at the Fermi level are averaged over about 0.1 eV.", "A label such as Mg1 counts that element's sites, in the structure's order.", "The formation energy is relative to hcp Mg, hcp Ru and hcp Zn.", "Our list of phases has no other structure of this formula, so none was compared."], "values": {"formation_energy_eV_per_atom": -0.069, "energy_above_hull_meV_per_atom": 45, "cohesive_energy_eV_per_atom": 1.95, "band_gap_eV": 0.0, "states_at_fermi_level_per_eV_per_atom": 0.29, "unenhanced_sommerfeld_coefficient_mJ_per_K2_per_mol_of_atoms": 0.68, "density_g_per_cm3": 3.67, "volume_Å3_per_atom": 18.69, "magnetic_order": "none", "dimensions_of_bonding": 3, "is_polar": false, "nearest_neighbours_Å": {"Ru–Zn": 2.68, "Mg–Ru": 2.77, "Mg–Zn": 2.77}, "neighbours": {"Mg1": "1 Ru at 2.77 Å, 5 Zn (4 at 2.77 to 2.98 and 1 at 3.35 Å) and 6 Mg at 2.90 to 3.32 Å", "Mg2": "4 Zn at 2.85 to 3.16 Å and 8 Mg at 2.96 to 3.32 Å", "Ru": "6 Zn at 2.68 Å and 6 Mg at 2.77 Å [icosahedron]", "Zn": "1 Ru at 2.68 Å, 9 Mg at 2.77 to 3.35 Å and 2 Zn at 2.80 Å [distorted icosahedron]"}, "lowest_mixture_of_other_formulas": [{"formula": "Mg", "share_of_atoms": 0.447}, {"formula": "Mg2RuZn3", "space_group": "R-3m", "share_of_atoms": 0.316, "formation_energy_eV_per_atom": -0.238, "structure_is_from": "Alexandria"}, {"formula": "MgZn2", "space_group": "P6_3/mmc", "share_of_atoms": 0.237, "formation_energy_eV_per_atom": -0.165, "structure_is_from": "the Materials Project"}], "energy_above_that_mixture_meV_per_atom": 45}, "structure": {"cell": {"a": 9.862, "c": 12.647}, "sites": [["Mg", "18f", 0.0242, 0.1828, 0.8267], ["Mg", "18f", 0.0597, 0.8505, 0.4074], ["Ru", "3a", 0, 0, 0], ["Zn", "18f", 0.0414, 0.4354, 0.7048]], "relaxed_in": "r²SCAN", "before_relaxation": {"source": "a calculated one from the Alexandria database", "space_group": "R-3", "cell": {"a": 9.96, "c": 12.726}, "sites": [["Mg", "18f", 0.024, 0.1826, 0.827], ["Mg", "18f", 0.0599, 0.8502, 0.408], ["Ru", "3a", 0, 0, 0], ["Zn", "18f", 0.0395, 0.4338, 0.7054]]}}, "notes_on_the_results": {"notes": ["No lower state came from starting with parallel or opposed spins."]}, "run_times": {"relaxation_and_ground_state": ["The learned potential PET-MAD, first guess at the structure, which DFT may not use (19 atoms): 16 s on 4 vCPUs (AMD EPYC).", "r²SCAN single point, 2 runs (19 atoms): 22 s (108 k-points, light settings) and 26 s (32 k-points, spin-polarised) on 4 vCPUs (Intel Xeon).", "r²SCAN single point, 7 runs: from 9 s (19 atoms, 128 k-points, light settings) to 31 s (38 atoms, 64 k-points, spin-polarised, light settings) on 16 vCPUs (Intel Xeon), summing to 2.1 min.", "r²SCAN relaxation (19 atoms, 108 k-points, 4 steps): 15 s on 16 vCPUs (Intel Xeon).", "r²SCAN single point with band energies (19 atoms, 128 k-points, bands at 112 k-points): 13 s on 16 vCPUs (AMD EPYC).", "Together these used 45 vCPU-minutes."]}}